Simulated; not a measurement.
{"formula": "CuTi(PO4)2", "space_group": "P2_1/m", "property": "effective masses", "method": {"name": "r²SCAN without spin–orbit coupling or phonons, as the bare bands' conductivity masses, averaged over each edge's carriers at 300 K", "program": "The DFT code and BoltzTraP2 26.3.1", "known_error": "We have no test on magnets or on bands as narrow as its electrons' and holes', whose masses depend strongly on the functional, and whose real carriers often hop as small polarons."}, "notes": ["A carrier's mass is the harmonic mean over directions.", "The distance to the next band is the least at one k-point, among the states within 0.1 eV of the edge.", "The masses are averaged over magnetic domains.", "The moments are held in their order, which a real crystal may have lost at 300 K. Another order, even of nearly the same energy, can halve or double a heavy mass.", "Values are capped at 50 mₑ. A heavier mass is only rough, and the interpolation's noise can make it far too light.", "The remaining notes are on the crystal's structure and ground state.", "r²SCAN can choose the wrong magnetic order, or give one to a crystal that really has none."], "caution": "Some of these results are doubtful; see the notes after them.", "values": {"electron_mass_mₑ": 38, "electron_masses_by_direction_mₑ": {"at 5° from [101]": 23, "along b": 41, "at 21° from a": "over 50"}, "electron_density_of_states_mass_mₑ": 14, "effective_density_of_conduction_states_at_300_K_per_cm3": 1.3e+21, "distance_to_the_next_conduction_band_of_its_spin_eV": 0.06, "hole_mass_mₑ": 45, "hole_masses_by_direction_mₑ": {"along b": 23, "at 17° from a": "over 50", "at 17° from the normal to the ab plane": "over 50"}, "hole_density_of_states_mass_mₑ": 16, "effective_density_of_valence_states_at_300_K_per_cm3": 1.6e+21, "distance_to_the_next_valence_band_of_its_spin_eV": 0.0}, "structure": {"cell": {"a": 4.882, "b": 5.909, "c": 9.766, "beta": 91.17}, "sites": [["Cu", "2e", 0.0968, 0.25, 0.2125], ["Ti", "2e", 0.4546, 0.25, 0.7222], ["P", "2e", 0.5801, 0.25, 0.4013], ["P", "2e", 0.8915, 0.25, 0.9039], ["O", "2e", 0.191, 0.25, 0.8632], ["O", "2e", 0.271, 0.25, 0.3839], ["O", "2e", 0.6496, 0.25, 0.5563], ["O", "2e", 0.8624, 0.25, 0.0564], ["O", "4f", 0.2706, 0.5541, 0.1687], ["O", "4f", 0.2881, 0.5393, 0.6661]], "relaxed_in": "r²SCAN", "starting_structure": "a calculated one from the Materials Project"}, "ground_state": {"method": "r²SCAN", "program": "dft", "energy_above_hull_meV_per_atom": 25, "magnetic_order": "antiferromagnetic"}, "notes_on_the_results": {"notes": ["Electrons: 23.0 mₑ at 5° from [101], 40.6 along b and 99 at 21° from a, with a harmonic mean of 38.3. Their density-of-states mass, with all bands and valleys, is 14.0 mₑ. At the edge's own wavevector, the next band of its spin lies 0.13 eV higher. Among the states within 0.1 eV of the edge, that vertical distance falls to about 0.06 eV.", "Holes: 22.8 mₑ along b, 71 at 17° from a and 110 at 17° from the normal to the ab plane, with a harmonic mean of 44.8. Their density-of-states mass, with all bands and valleys, is 16.2 mₑ. At the edge's own wavevector, the next band of its spin lies 0.07 eV lower. Among the states within 0.1 eV of the edge, that vertical distance falls to zero.", "The gap of these bands, 1.63 eV, is well under HSE06's, 4.08, but HSE06 can overstate the gaps of such compounds, so either may be the nearer.", "The magnetic cell is twice as large as the crystal's primitive cell. That folds the bands, so the next band can be the same one, brought from another wavevector.", "The remaining notes are on the crystal's structure and ground state.", "Learned potentials relaxed some other structures of this formula and put them higher, and DFT didn't calculate them, so one may still be lower.", "Without a U, the gap in r²SCAN of a compound with moments on an open d shell can be several times too narrow."]}, "run_times": {"this_property": ["r²SCAN single point with band energies, 6 runs (48 atoms, 64 k-points, spin-polarised): from 81 s (bands at 56 k-points) to 3.3 min (bands at 166 k-points) on 16 vCPUs (AMD EPYC), summing to 14 min.", "BoltzTraP2, band interpolation and Boltzmann transport (48 atoms, 14 bands, 182 irreducible k-points): 4 s on 4 vCPUs (Intel Xeon).", "Together these used 3.8 vCPU-hours."]}}